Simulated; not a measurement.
{"formula": "Li2AgRuF8", "space_group": "Cmmm", "property": "refractive index and optical absorption", "method": {"name": "r²SCAN by independent particles, moved to HSE06's gap, without excitons, local fields, phonons or spin–orbit coupling", "program": "dft", "known_error": "We have no test on magnets, and in our tests on 54 other crystals with direct gaps over 1.2 eV, it missed the refractive index measured below the gap by 3% on average."}, "notes": ["The onsets share the error of HSE06's gap. In our one test on a magnet of a 4d or 5d metal HSE06's gap was about 2 eV wider than the measured one, and in 44 magnetic insulators of 3d metals it missed by 0.7 eV on average.", "The remaining notes are on the crystal's structure and ground state.", "r²SCAN can choose the wrong magnetic order, or give one to a crystal that really has none."], "caution": "Some of these results are doubtful; see the notes after them.", "values": {"refractive_index_at_long_wavelengths": 2.27, "electronic_permittivity": 5.68, "refractive_index_at_589_nm": 1.98, "refractive_index_at_589_nm_by_polarisation": {"along a": 1.65, "along b": 4.22, "along c": 0.09}, "birefringence_at_long_wavelengths": 1.666, "birefringence_at_589_nm": 4.133, "abbe_number": null, "onset_of_direct_absorption_at_1_per_μm_eV": 1.35, "onset_above_band_gap_eV": 0.0, "onset_of_direct_absorption_at_10_per_μm_eV": 1.36, "direct_absorption_at_589_nm_per_μm": null, "efficiency_of_an_ideal_solar_cell_0.5_μm_thick_by_direct_absorption_percent": 31.8}, "structure": {"cell": {"a": 6.362, "b": 6.638, "c": 6.885}, "sites": [["Li", "4k", 0, 0, 0.2119], ["Ag", "2b", 0.5, 0, 0], ["Ru", "2c", 0.5, 0, 0.5], ["F", "4i", 0, 0.1888, 0], ["F", "4j", 0, 0.2187, 0.5], ["F", "8o", 0.2973, 0, 0.2918]], "relaxed_in": "r²SCAN", "starting_structure": "a calculated one from the Alexandria database"}, "ground_state": {"method": "r²SCAN", "program": "dft", "energy_above_hull_meV_per_atom": 43, "magnetic_order": "antiferromagnetic"}, "notes_on_the_results": {"notes": ["Every transition is moved up by 1.06 eV, which makes the least direct gap 1.35 eV, as in HSE06. That is also its band gap.", "The transition across r²SCAN's least direct gap is weak: its Kane energy 2|p|²/m is 0.34 eV, as a mean over polarisations (0.00 along a, 0.00 along b and 1.0 along c). No transition at that point up to 3.0 eV higher has a mean Kane energy of 1 eV. But absorption is strong just above that gap, so the transition across the least direct gap doesn't describe the edge.", "Some polarisation reaches 1 per μm at 1.35 eV, and at 3.14 eV all of them do, a spread of 1.79 eV. By axis, it is first reached at 3.14 eV along a, 2.02 eV along b and 1.35 eV along c. In between, the strongest absorption falls back to 0.94 per μm, at 2.50 eV.", "Up to 8 eV, the mean ε₂, smoothed by 0.1 eV, has 5 peaks, of which the lowest in energy and the most prominent are 19 at 1.4 eV, 2.7 at 2.2 eV, 1.3 at 4.7 eV and 3.3 at 5.7 eV.", "Light of 589 nm lies above the direct gap, so the index there is the real part of a complex one, which we haven't tested and which can change fast with the wavelength. The mean index doesn't rise from 656 nm to 486, where it is 1.45 and 1.04, so it has no Abbe number.", "The mean indices, the absorption, its onsets and the efficiency are from n and k averaged over the three principal polarisations, whose permittivities are the eigenvalues of the complex tensor. The electronic permittivity is the mean of those eigenvalues in the static limit, and so needn't be the mean index squared. At 589 nm the three polarisations have indices of 0.09, 1.65 and 4.22, and coefficients 4πk/λ of 50, 0.20 and 15 per μm. Where the polarisations differ much, a real film or powder can be far from their mean, depending on its grains' size and orientation. For the first polarisation, ε₁ is negative, and a flat face would reflect 95% of the light, so the coefficient says how fast light dies away inside the crystal, and not how much of a beam is absorbed. No mean absorption is given at that wavelength, since at least one polarisation both absorbs and has a negative ε₁, with a reflectance of over 90%, so its coefficient is no fair measure of its absorption. Strong transitions at lower photon energies push at least one polarisation's ε₁ near or below zero there. Local fields and those transitions' lifetimes would move and weaken that resonance, so the values at this wavelength are only rough.", "Sunlight (AM1.5G) offers 34.5 mA/cm² above the band gap of 1.35 eV, of which a film 500 nm thick on a mirror, with no reflection at its front, absorbs 32.7. With only the radiative loss of a perfect absorber with that gap, a film's efficiency would be 31.8%. That is as uncertain as the absorption near the edge.", "At photon energies where a polarisation has a negative ε₁ and an ε₂ under 0.05, it reflects light and hardly absorbs it, so its k counts as zero in the absorption, the onsets and the efficiency. Part of the solar current comes from photon energies at which a polarisation has a negative ε₁, and a flat face would reflect over 90% of its light. Leaving those k out would lower the efficiency from 31.8 to 27.9%.", "The shift exceeds the gap that it corrects, so the strength of the absorption near the edge is uncertain. Where that absorption is strong, the index is uncertain too, even at long wavelengths. In a magnet one shift for all transitions is crude, and those within an ion's own shell, which colour many such crystals, are missing.", "The order of its spins splits polarisations that the given structure makes alike, so the spread of the onsets is unsure, and the birefringence may owe something to that order.", "The remaining notes are on the crystal's structure and ground state.", "Without a U, the gap in r²SCAN of a compound with moments on an open d shell can be several times too narrow.", "The ground state leaves out spin–orbit coupling, which is strong on Ru, and can change or remove the moments, and with them the order and any gap."]}, "run_times": {"this_property": ["HSE06 single point with band energies (24 atoms, 30 k-points, bands at 12 k-points, spin-polarised): 88 s on 16 vCPUs (Intel Xeon).", "r²SCAN single point with independent-particle optics (24 atoms, 320 k-points, 160-point k-mesh for the optics, 173 bands, k·p interpolation between the k-points, spin-polarised): 2.5 min on 16 vCPUs (Intel Xeon).", "r²SCAN single point with independent-particle optics (24 atoms, 320 k-points, 1 k-point for the optics, 38 empty bands, spin-polarised): 73 s on 16 vCPUs (Intel Xeon).", "Together these used 83 vCPU-minutes."]}}